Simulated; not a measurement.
{"material": "amorphous SiO₂/largely crystalline HfO₂ with an oxide layer of 75% Zr and 25% Ta", "family": "dipole layers between amorphous silica and largely crystalline hafnia", "design": {"dopant": "Zr", "codopant": "Ta", "share": 25}, "added_cations_1e14_per_cm2": {"Ta": 1.81, "Zr": 5.44}, "method": "Learned potentials made this structure. NEP89 quenched the two films, and PET-MAD relaxed them, and then, with every mass set to 25 u, melted the middle of the stack at 5000 K, held it at 3200 K for 4.5 ps, cooled it to 1400 K in 9 ps and then to 100 K, and relaxed it. r²SCAN at 500 eV (PAW, Γ point, dipole correction) then relaxed it for up to 12 steps, towards 0.12 eV/Å. Atoms tagged 0 stayed where the potentials put them, and those tagged 2 moved as one body. The undoped stacks' and crystalline oxides' values were calculated beforehand in the DFT code, with the same PAW files. A threshold shift is the vacuum step of a blank, which is the same stack with a layer of HfO₂, less this stack's.", "check_against_measurements": "This method missed its check: for six elements, differences between mean shifts were 0.32 V off, where 0.25 was allowed and predicting no change gives 0.44. That supports a large change's direction, and not its size. The other quantities are unchecked. No measured shift was compared for Zr.", "limits": "There is no silicon channel, gate metal or fixed charge, and the layer was put at the interface by hand. The potentials have no explicit long-range electrostatics. PET-MAD's energies favour large dipoles more than r²SCAN's do, so it probably exaggerates differences between layers. The slab's free faces can set its gap. The melt's height is fixed by an assumed volume for each oxide, which the added thickness mostly repeats.", "note": "This is one small glass. Its step scatters from glass to glass by 0.6 to 1.2 V, depending on the layer, so only the mean of many is a prediction. A state's shares are as the DFT code divides it among the atoms, and another division would give other shares.", "zero_of_the_shifts": "The blank only adds HfO₂ to HfO₂, which should shift nothing, yet its vacuum step lies 0.26 ± 0.05 V from that of the stack with no layer, for an unknown cause. So the zero of these shifts is unsure by about that much, and those from the blank were mostly more negative than the measured ones. This layer's mean shift is negative from the blank and positive from the stack with no layer, so the calculation doesn't show which way it moves a threshold.", "threshold_shift_of_all_cells_V": {"mean": -0.126, "standard_error": 0.059, "cells": 127, "mean_from_the_stack_with_no_layer": 0.139}, "r2SCAN": {"vacuum_step_hafnia_less_silica_eV": -1.29, "slab_gap_eV": 4.317, "highest_filled_state_shares": {"Si": 0.0, "O": 0.96, "Hf": 0.04, "Ta": 0.0, "Zr": 0.0}, "lowest_empty_state_shares": {"Si": 0.01, "O": 0.34, "Hf": 0.18, "Ta": 0.31, "Zr": 0.16}, "threshold_shift_V": -0.254, "largest_force_left_eV_per_angstrom": 0.073, "dopants": {"Ta": {"effective_coordination_number": 5.43, "oxygen_bond_angstrom": 1.97, "share_of_its_oxygens_on_Si": 0.17, "share_of_its_oxygens_on_Hf": 0.67}, "Zr": {"effective_coordination_number": 5.53, "oxygen_bond_angstrom": 2.097, "share_of_its_oxygens_on_Si": 0.17, "share_of_its_oxygens_on_Hf": 0.73}}, "Si_O_Si_bridges": 44, "oxygens_on_one_Si": 8, "O_O_bonds": 0}, "structure_from_the_learned_potentials": {"cell_angstrom": [10.5, 10.5, 29.0], "elements": "Si O Si Si Si O O O O Si O O Si O O O O O Si O O Si O O Si Si O Si O Si O O O O Si O O Si O Si O O O Si Si O Si Si Si O Si O O O Si O O O O O O O O Si O O O O O Si O O Hf O Hf O O O O O O Hf O O O Hf Hf O Hf O O Hf Hf Hf O O Hf O Hf O O Hf Hf Hf O Hf O O O Hf O O Hf Hf Hf O O O O O O Hf O O Hf O O O O O O O O O O Hf O O Hf Hf O O O O O O Ta O O O Zr O O O O O O O Zr Zr O O Ta Zr O O O Zr Zr", "tags": "0000100111000100000111001101100111011011100001101100001110011011110010002212121222122121222221112111211221222211221221211221112222211111121111111111111111111111111111111", "positions_angstrom": [[8.664, 9.329, 6.153], [10.185, 8.838, 6.092], [7.684, 6.596, 6.006], [7.259, 2.282, 8.432], [8.915, 8.823, 10.959], [2.057, 10.131, 6.074], [5.978, 1.662, 7.638], [4.232, 5.489, 12.711], [5.927, 9.946, 12.55], [1.871, 1.828, 8.946], [9.453, 3.037, 5.159], [3.985, 9.291, 7.549], [4.941, 5.082, 6.179], [10.066, 9.08, 9.904], [10.035, 4.465, 7.408], [1.264, 8.725, 8.138], [8.048, 9.364, 7.673], [1.68, 3.224, 8.205], [7.469, 8.053, 8.473], [3.459, 0.216, 12.305], [3.486, 7.418, 9.515], [2.206, 10.338, 13.276], [6.226, 5.941, 5.663], [8.746, 0.332, 5.543], [5.61, 4.764, 9.234], [5.426, 5.126, 11.65], [8.416, 2.32, 7.317], [8.351, 1.345, 11.148], [4.886, 3.961, 10.529], [5.539, 1.998, 6.092], [4.389, 0.881, 5.822], [7.191, 0.09, 18.272], [3.84, 8.23, 11.997], [7.671, 1.414, 9.708], [3.386, 0.126, 6.864], [0.676, 0.712, 8.935], [0.404, 4.515, 9.914], [2.026, 5.938, 6.027], [3.2, 4.075, 18.761], [4.569, 9.673, 11.698], [6.888, 3.817, 8.836], [6.88, 1.986, 5.17], [7.811, 8.13, 5.405], [4.512, 8.522, 8.85], [0.859, 4.606, 8.322], [9.762, 2.206, 11.217], [0.609, 3.29, 11.005], [1.22, 8.806, 6.516], [2.698, 7.922, 10.861], [5.918, 6.01, 10.289], [9.922, 4.499, 5.779], [8.8, 5.603, 5.384], [1.813, 5.718, 7.628], [5.887, 7.891, 8.332], [0.519, 7.828, 12.674], [1.838, 2.323, 10.511], [8.558, 10.286, 11.568], [4.932, 5.23, 7.783], [3.539, 5.602, 5.561], [2.134, 9.395, 10.364], [8.352, 6.922, 15.11], [0.9, 5.006, 5.263], [4.86, 9.614, 10.085], [0.916, 9.67, 9.356], [7.765, 8.149, 10.062], [9.473, 7.86, 12.126], [4.967, 3.49, 5.868], [1.839, 7.519, 5.774], [1.306, 1.147, 13.648], [8.409, 1.913, 5.746], [7.998, 6.759, 7.621], [3.024, 1.074, 8.107], [6.294, 5.226, 22.315], [7.406, 3.476, 22.024], [5.271, 10.426, 19.358], [10.127, 10.474, 21.827], [0.806, 5.215, 20.152], [7.736, 1.727, 23.838], [0.53, 7.293, 14.168], [4.927, 1.723, 23.79], [10.126, 3.469, 21.823], [3.63, 10.473, 23.414], [6.908, 9.862, 15.276], [2.158, 10.472, 22.022], [7.407, 10.478, 22.025], [3.031, 8.392, 17.401], [1.042, 1.723, 22.304], [5.93, 5.342, 20.174], [1.044, 8.723, 22.306], [2.485, 8.724, 23.836], [2.485, 1.726, 23.83], [8.882, 3.473, 23.412], [1.044, 5.222, 22.305], [10.411, 3.377, 19.698], [6.196, 6.803, 18.014], [0.292, 5.495, 16.184], [6.295, 8.727, 22.313], [8.462, 3.466, 19.19], [10.116, 7.51, 15.925], [5.994, 3.671, 18.179], [4.878, 10.476, 21.831], [4.974, 7.116, 19.68], [0.106, 7.033, 19.626], [8.881, 10.476, 23.413], [7.738, 5.224, 23.841], [8.65, 0.044, 16.343], [10.179, 1.724, 23.783], [4.928, 5.225, 23.789], [2.156, 6.973, 22.023], [6.291, 1.726, 22.314], [5.085, 1.529, 17.987], [3.174, 1.775, 16.153], [3.63, 6.972, 23.415], [3.628, 3.473, 23.414], [2.018, 0.0, 19.673], [10.125, 6.972, 21.823], [4.928, 8.723, 23.786], [0.678, 3.766, 17.93], [2.485, 5.223, 23.835], [8.5, 8.567, 16.993], [6.278, 1.71, 20.148], [8.884, 6.974, 23.414], [7.738, 8.73, 23.84], [0.864, 1.68, 20.13], [4.569, 3.043, 19.615], [3.306, 6.725, 18.589], [4.877, 6.974, 21.83], [10.18, 5.221, 23.78], [4.877, 3.474, 21.831], [2.157, 3.475, 22.018], [10.18, 8.719, 23.782], [6.1, 8.703, 20.164], [0.91, 8.827, 20.197], [10.43, 9.722, 15.869], [5.657, 4.366, 15.115], [4.179, 5.748, 14.709], [9.167, 1.679, 17.544], [7.406, 6.977, 22.03], [9.733, 3.831, 16.448], [7.349, 5.252, 18.592], [8.672, 0.919, 14.4], [8.98, 3.895, 14.459], [5.773, 6.909, 14.971], [8.864, 6.401, 19.165], [1.09, 9.342, 12.667], [1.498, 7.075, 11.552], [7.267, 1.991, 18.221], [2.648, 9.848, 14.773], [3.341, 4.379, 16.002], [3.587, 9.126, 19.484], [7.401, 5.238, 14.506], [6.753, 5.029, 12.608], [1.949, 10.184, 17.689], [0.671, 3.735, 12.529], [3.589, 1.26, 19.918], [0.889, 7.378, 17.764], [7.988, 4.811, 16.731], [7.002, 2.049, 16.354], [10.091, 2.38, 13.63], [1.6, 0.734, 15.839], [5.381, 1.662, 14.387], [7.448, 1.89, 12.372], [6.749, 0.663, 13.78], [4.918, 2.672, 16.183], [3.011, 6.942, 15.986], [4.932, 9.0, 17.31], [0.301, 2.364, 15.519], [6.605, 8.099, 16.373], [2.21, 5.252, 17.389]]}, "structure_after_r2SCAN": {"cell_angstrom": [10.5, 10.5, 29.0], "elements": "Si O Si Si Si O O O O Si O O Si O O O O O Si O O Si O O Si Si O Si O Si O O O O Si O O Si O Si O O O Si Si O Si Si Si O Si O O O Si O O O O O O O O Si O O O O O Si O O Hf O Hf O O O O O O Hf O O O Hf Hf O Hf O O Hf Hf Hf O O Hf O Hf O O Hf Hf Hf O Hf O O O Hf O O Hf Hf Hf O O O O O O Hf O O Hf O O O O O O O O O O Hf O O Hf Hf O O O O O O Ta O O O Zr O O O O O O O Zr Zr O O Ta Zr O O O Zr Zr", "tags": "0000100111000100000111001101100111011011100001101100001110011011110010002212121222122121222221112111211221222211221221211221112222211111121111111111111111111111111111111", "positions_angstrom": [[8.664, 9.329, 6.153], [10.185, 8.838, 6.092], [7.684, 6.596, 6.006], [7.259, 2.282, 8.432], [8.915, 8.866, 10.948], [2.057, 10.131, 6.074], [5.978, 1.662, 7.638], [4.248, 5.592, 12.589], [5.928, 10.06, 12.492], [1.875, 1.83, 8.94], [9.453, 3.037, 5.159], [3.985, 9.291, 7.549], [4.941, 5.082, 6.179], [10.07, 9.11, 9.899], [10.035, 4.465, 7.408], [1.264, 8.725, 8.138], [8.048, 9.364, 7.673], [1.68, 3.224, 8.205], [7.469, 8.053, 8.473], [3.447, 0.299, 12.237], [3.498, 7.426, 9.535], [2.192, 10.439, 13.212], [6.226, 5.941, 5.663], [8.746, 0.332, 5.543], [5.636, 4.772, 9.208], [5.461, 5.173, 11.584], [8.416, 2.32, 7.317], [8.389, 1.381, 11.109], [4.913, 3.984, 10.5], [5.539, 1.998, 6.092], [4.389, 0.881, 5.822], [7.247, 0.298, 18.119], [3.843, 8.31, 12.005], [7.699, 1.395, 9.677], [3.386, 0.126, 6.864], [0.671, 0.728, 8.919], [0.42, 4.552, 9.902], [2.026, 5.938, 6.027], [3.281, 4.299, 18.615], [4.565, 9.751, 11.664], [6.91, 3.821, 8.818], [6.88, 1.986, 5.17], [7.811, 8.13, 5.405], [4.512, 8.522, 8.85], [0.859, 4.606, 8.322], [9.797, 2.24, 11.162], [0.639, 3.32, 10.968], [1.22, 8.806, 6.516], [2.714, 7.968, 10.865], [5.967, 6.032, 10.223], [9.922, 4.499, 5.779], [8.8, 5.603, 5.384], [1.813, 5.718, 7.628], [5.887, 7.891, 8.332], [0.524, 7.924, 12.643], [1.861, 2.337, 10.499], [8.573, 10.331, 11.569], [4.932, 5.23, 7.783], [3.539, 5.602, 5.561], [2.152, 9.429, 10.334], [8.355, 7.122, 15.029], [0.9, 5.006, 5.263], [4.862, 9.638, 10.059], [0.918, 9.688, 9.343], [7.769, 8.179, 10.058], [9.474, 7.902, 12.113], [4.967, 3.49, 5.868], [1.839, 7.519, 5.774], [1.298, 1.255, 13.562], [8.409, 1.913, 5.746], [7.998, 6.759, 7.621], [3.024, 1.074, 8.107], [6.364, 5.442, 22.128], [7.476, 3.692, 21.838], [5.332, 10.63, 19.182], [10.197, 10.689, 21.64], [0.875, 5.432, 19.952], [7.806, 1.943, 23.652], [0.559, 7.436, 14.146], [4.998, 1.939, 23.604], [10.196, 3.685, 21.636], [3.7, 10.689, 23.227], [6.919, 10.032, 15.179], [2.228, 10.688, 21.835], [7.477, 10.694, 21.838], [3.081, 8.601, 17.199], [1.112, 1.939, 22.117], [5.998, 5.566, 20.004], [1.114, 8.939, 22.12], [2.556, 8.94, 23.649], [2.555, 1.942, 23.643], [8.952, 3.689, 23.225], [1.114, 5.438, 22.118], [10.488, 3.58, 19.525], [6.23, 6.971, 17.833], [0.296, 5.695, 16.127], [6.365, 8.943, 22.126], [8.54, 3.697, 19.008], [10.124, 7.725, 15.872], [6.054, 3.861, 18.034], [4.948, 10.692, 21.644], [5.021, 7.348, 19.492], [0.158, 7.253, 19.467], [8.951, 10.691, 23.227], [7.808, 5.44, 23.654], [8.65, 0.229, 16.261], [10.25, 1.94, 23.596], [4.998, 5.441, 23.602], [2.226, 7.189, 21.836], [6.362, 1.942, 22.127], [5.136, 1.728, 17.815], [3.191, 1.961, 16.003], [3.7, 7.188, 23.228], [3.698, 3.689, 23.227], [2.091, 0.206, 19.52], [10.195, 7.188, 21.636], [4.998, 8.939, 23.599], [0.77, 3.904, 17.765], [2.555, 5.439, 23.648], [8.509, 8.756, 16.903], [6.354, 1.928, 19.969], [8.954, 7.19, 23.228], [7.808, 8.946, 23.653], [0.945, 1.894, 19.953], [4.622, 3.25, 19.467], [3.358, 6.95, 18.406], [4.947, 7.19, 21.643], [10.25, 5.437, 23.593], [4.947, 3.689, 21.644], [2.227, 3.691, 21.831], [10.25, 8.934, 23.596], [6.171, 8.909, 19.978], [0.991, 9.032, 20.025], [10.434, 9.908, 15.783], [5.686, 4.546, 15.016], [4.21, 5.915, 14.572], [9.212, 1.869, 17.431], [7.476, 7.193, 21.843], [9.773, 4.022, 16.334], [7.399, 5.455, 18.441], [8.68, 1.066, 14.308], [9.023, 4.069, 14.352], [5.811, 7.065, 14.793], [8.934, 6.614, 18.945], [1.073, 9.445, 12.603], [1.505, 7.139, 11.555], [7.316, 2.212, 18.069], [2.645, 9.97, 14.714], [3.357, 4.554, 15.862], [3.657, 9.335, 19.321], [7.436, 5.409, 14.415], [6.783, 5.092, 12.534], [1.999, 10.383, 17.551], [0.695, 3.816, 12.469], [3.665, 1.472, 19.751], [0.951, 7.61, 17.616], [8.013, 4.992, 16.579], [7.061, 2.224, 16.195], [10.087, 2.509, 13.561], [1.612, 0.917, 15.746], [5.376, 1.827, 14.256], [7.469, 2.006, 12.275], [6.748, 0.812, 13.691], [4.932, 2.858, 16.035], [3.059, 7.114, 15.827], [4.988, 9.179, 17.16], [0.321, 2.536, 15.418], [6.651, 8.242, 16.209], [2.255, 5.453, 17.248]]}, "run_times": ["melt and quench of 2 cells with the learned potential PET-MAD, 64 runs (169 atoms): 3,575 to 5,745 s each on 4 vCPUs (AMD EPYC).", "r²SCAN relaxation, 128 runs (169 atoms): 101 to 1,097 s each on 16 vCPUs (AMD EPYC, Intel Xeon).", "HSE06 single point, 4 runs (169 atoms): 649 to 826 s each on 16 vCPUs (AMD EPYC, Intel Xeon)."]}